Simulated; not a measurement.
{"formula": "ScRhTe", "space_group": "F-43m", "property": "Seebeck coefficient against doping and temperature", "of": {"carriers": "holes"}, "method": {"name": "Boltzmann equation at a constant relaxation time, on HSE06's bands with spin–orbit coupling, as our own script fitted them to its levels and r²SCAN's", "program": "The DFT code and BoltzTraP2 26.3.1", "known_error": "In our tests on 16 doped crystals with gaps under 1 eV in r²SCAN, it missed 66 measured coefficients by 20 μV/K in the median, and nine in ten by under 70."}, "notes": ["BoltzTraP2 interpolated the bands from 121 k-points that symmetry leaves distinct, and misses further points near the edges by about 1 meV.", "Each mass is that of one parabolic band with as many holes and the same conductivity or Seebeck coefficient. Those are of the holes alone, and count the undoped crystal's own among them.", "While one sign of carrier conducts, the coefficient depends on how the relaxation time changes with energy, and not on its length. The second set of values has scattering in proportion to the density of states, which in doped crystals missed measurements by more, nearly always falling short, and sometimes had the wrong sign.", "Doping only moves the Fermi level in the static crystal's bands, which is crude at 10²¹ per cm³. Phonon drag and polarons are left out, and whether the crystal can be so doped or so heated isn't calculated."], "caution": "Some of these results are doubtful; see the notes after them.", "structure": {"cell": {"a": 6.276}, "sites": [["Sc", "4a", 0, 0, 0], ["Rh", "4c", 0.25, 0.25, 0.25], ["Te", "4b", 0.5, 0.5, 0.5]], "relaxed_in": "r²SCAN", "starting_structure": "a calculated one from the Materials Project"}, "values": {"net_doping_per_cm3": [1e+18, 1e+19, 1e+20, 1e+21], "seebeck_coefficient_microvolt_per_K": {"300 K": [393, 206, 74, 29], "600 K": [498, 304, 140, 56], "900 K": [499, 371, 194, 81]}, "seebeck_coefficient_with_scattering_by_density_of_states_microvolt_per_K": {"300 K": [332, 149, 32, 10], "600 K": [426, 233, 75, 18], "900 K": [468, 290, 116, 26]}, "conductivity_over_relaxation_time_1e18_per_ohm_m_s": {"300 K": [0.1, 1.0, 8.4, 59], "600 K": [0.09, 0.89, 8.0, 58], "900 K": [0.091, 0.8, 7.4, 57]}, "undoped_seebeck_coefficient_microvolt_per_K": {"600 K": 214, "900 K": 125}, "undoped_seebeck_coefficient_with_scattering_by_density_of_states_microvolt_per_K": {"600 K": 663, "900 K": 450}, "undoped_conductivity_over_relaxation_time_1e18_per_ohm_m_s": {"600 K": 0.00099, "900 K": 0.038}, "undoped_carriers_of_each_sign_per_cm3": {"600 K": 7000000000000000.0, "900 K": 3e+17}, "fermi_level_below_the_valence_band_top_eV": {"300 K": [-0.05, 0.02, 0.15, 0.47], "600 K": [-0.17, -0.04, 0.12, 0.46], "900 K": [-0.3, -0.13, 0.08, 0.45]}, "conductivity_mass_in_electron_masses": {"300 K": [0.27, 0.28, 0.33, 0.48], "600 K": [0.31, 0.32, 0.35, 0.48], "900 K": [0.35, 0.35, 0.38, 0.49]}, "seebeck_mass_in_electron_masses": {"300 K": [0.46, 0.47, 0.55, 0.96], "600 K": [0.52, 0.53, 0.59, 0.94], "900 K": [0.59, 0.6, 0.65, 0.94]}, "highest_power_factor_over_relaxation_time_1e10_W_per_m_K2_s": {"300 K": 4.9, "600 K": 18, "900 K": 37}, "doping_at_that_power_factor_per_cm3": {"300 K": 4e+19, "600 K": 1e+21, "900 K": 9e+20}, "seebeck_coefficient_at_that_power_factor_microvolt_per_K": {"300 K": 121, "600 K": 57, "900 K": 84}, "with_a_coefficient_of_at_least_100_microvolt_per_K": {"highest_power_factor_over_relaxation_time_1e10_W_per_m_K2_s": {"600 K": 16, "900 K": 37}, "doping_at_that_power_factor_per_cm3": {"600 K": 2e+20, "900 K": 6e+20}, "seebeck_coefficient_at_that_power_factor_microvolt_per_K": {"600 K": 100, "900 K": 101}}, "gap_of_these_bands_eV": 0.91}, "ground_state": {"method": "r²SCAN", "program": "dft", "energy_above_hull_meV_per_atom": 0, "magnetic_order": "none"}, "notes_on_the_results": {"notes": ["The bands are r²SCAN's, corrected by a fit to HSE06's own levels at 58 k-points. Near the edges the fit misses a point that is left out of it by about 3 meV, on average.", "The bands have a gap of 0.91 eV, against a gap of 0.77 eV in r²SCAN with spin–orbit coupling.", "Within 0.3 eV of their top, the valence bands have maxima at Γ (one valley, shared by 2 bands) and at Γ (one valley, 0.29 eV lower).", "The undoped crystal's own electrons and holes change the coefficient by 10 μV/K or more up to 10¹⁸ per cm³ at 900 K, and the second set's often at heavier doping and lower temperature too. Those values hang on the gap, and on giving electrons and holes the same relaxation time.", "The undoped values hang on the gap, and the coefficient above all on the assumption that electrons and holes have the same relaxation time. At 600 K they hold only for a perfect crystal, since a real one's defects can outnumber so few carriers. At 300 K the gap is too wide for the sums to give them.", "The highest power factor is sought among the dopings of 10¹⁷ to 10²¹ per cm³ that give the coefficient the carriers' own sign, and leave the Fermi level within 0.5 eV of the gap. At 600 and 900 K its coefficient is under 100 μV/K in size, so the carriers' own conduction of heat would leave a poor thermoelectric.", "The remaining notes are on the crystal's structure and ground state.", "Without spin–orbit coupling, a narrow gap in r²SCAN of a compound of Sb, Te, Hg or Tl can be too wide as well as too narrow."]}, "run_times": {"this_property": ["r²SCAN+SOC single point with band energies, 5 runs (3 atoms, 7×7×7 k-mesh): from 7 s (bands at 6 k-points) to 12 s (bands at 67 k-points) on 4 vCPUs (AMD EPYC), summing to 46 s.", "Gaussian-process model of a hybrid's correction to the bands, 3 runs: 1 to 2 s each on 4 vCPUs (Intel Xeon), summing to 4 s.", "HSE06+SOC single point with band energies, 2 runs (3 atoms, 5×5×5 k-mesh, light settings): 30 s (bands at 28 k-points) and 32 s (bands at 20 k-points) on 16 vCPUs (AMD EPYC).", "BoltzTraP2, band interpolation and Boltzmann transport (3 atoms, 14 bands, 121 irreducible k-points): 24 s on 4 vCPUs (Intel Xeon).", "BoltzTraP2, band interpolation and search for valleys (3 atoms, 14 bands, 121 irreducible k-points): 34 s on 4 vCPUs (Intel Xeon).", "Together these used 24 vCPU-minutes."]}}